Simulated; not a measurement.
{"formula": "La2Mg4CoPt", "space_group": "Amm2", "property": "electric field gradients and quadrupole couplings", "method": {"name": "r²SCAN", "program": "dft", "known_error": "These runs use the DFT code's usual PAW data, as the ground state did."}, "notes": ["The gradients are for atoms at rest. Vzz is the tensor's principal value of largest size. A coupling is the size of eQVzz/h, for the isotope's tabulated quadrupole moment Q (Stone, IAEA, INDC(NDS)-0833, 2021). A site's number counts its element's sites in the structure's order.", "Spin–orbit coupling is left out, which can move the gradients at and beside Pt. In our tests it moved some heavy elements' by next to nothing, and Bi's in Bi₂Se₃ by over half.", "We haven't compared a gradient at Pt with measurement, so the known error doesn't cover it.", "The gradients are those of the magnetic state, whose order, uneven filling of the orbitals or slight distortion can give a site a gradient or an asymmetry that the structure's symmetry forbids. Where it makes a site's atoms differ, the largest is given. An NQR line leaves out the hyperfine field of that order, which would split it.", "The remaining notes are on the crystal's structure and ground state.", "r²SCAN puts the magnetic metals Cr, Fe and Co too low in energy beside many of their compounds, so one that has been made can seem unstable, most of all where that element is among its competing phases.", "r²SCAN can give a metal moments that are too large, or that the real one lacks, and can choose the wrong order."], "caution": "Some of these results are doubtful; see the notes after them.", "values": {"sites": {"La1": {"Vzz_1e21_V_per_m2": -4.58, "asymmetry": 0.41, "isotope": "139La", "quadrupole_coupling_size_MHz": 22.8, "highest_NQR_line_MHz": 4.81}, "La2": {"Vzz_1e21_V_per_m2": 6.09, "asymmetry": 0.56, "isotope": "139La", "quadrupole_coupling_size_MHz": 30.3, "highest_NQR_line_MHz": 6.29}, "Mg1": {"Vzz_1e21_V_per_m2": -0.9, "asymmetry": 0.46, "isotope": "25Mg", "quadrupole_coupling_size_MHz": 4.32, "highest_NQR_line_MHz": 1.25}, "Mg2": {"Vzz_1e21_V_per_m2": -1.0, "asymmetry": 0.93, "isotope": "25Mg", "quadrupole_coupling_size_MHz": 4.8, "highest_NQR_line_MHz": 1.28}, "Co": {"Vzz_1e21_V_per_m2": -4.67, "asymmetry": 0.46, "isotope": "59Co", "quadrupole_coupling_size_MHz": 47.4, "highest_NQR_line_MHz": 9.93}, "Pt": {"Vzz_1e21_V_per_m2": 31.8, "asymmetry": 0.57, "Vzz_axis": "along c (towards a neighbouring La)"}}}, "structure": {"cell": {"a": 8.472, "b": 4.258, "c": 10.389}, "sites": [["La", "2a", 0, 0, 0], ["La", "2b", 0.5, 0, 0.1158], ["Mg", "4c", 0.1953, 0, 0.7133], ["Mg", "4c", 0.306, 0, 0.4], ["Co", "2a", 0, 0, 0.284], ["Pt", "2b", 0.5, 0, 0.8282]], "relaxed_in": "r²SCAN", "starting_structure": "a calculated one from the Open Quantum Materials Database"}, "ground_state": {"method": "r²SCAN", "program": "dft", "energy_above_hull_meV_per_atom": 60, "magnetic_order": "ferromagnetic"}, "notes_on_the_results": {"notes": ["By Löwdin's projections in the DFT code, Pt's d orbitals hold 9.26 electrons, and dxy + dx²−y² − (dxz + dyz)/2 − dz² is +0.08, with z along the axis of Vzz. These counts move charge from anions to cations, so they compare only between sites with like neighbours, and to about 0.03 electron. A positive imbalance makes Vzz more positive, but uneven p orbitals, which aren't counted, often outweigh it.", "The gradient at Pt is what is left of large parts that cancel.", "At La1, La2, Mg1, Mg2 and Co, a coarser mesh of k-points may change the gradient by up to a quarter, or by 0.04 × 10²¹ V/m² where it is small.", "Where the asymmetry is near 1, Vzz's sign and axis say little."]}, "run_times": {"this_property": ["r²SCAN single point with electric field gradients (8 atoms, 2,160 k-points, spin-polarised): 6.6 min on 16 vCPUs (Intel Xeon).", "r²SCAN single point with electric field gradients on a coarser k-mesh as a check (8 atoms, 1,024 k-points, spin-polarised): 11 min on 4 vCPUs (Intel Xeon).", "r²SCAN single point (8 atoms, 600 k-points, spin-polarised): 69 s on 16 vCPUs (AMD EPYC).", "Together these used 2.8 vCPU-hours."]}}